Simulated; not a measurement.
{"material": "amorphous SiO₂/largely crystalline HfO₂ with an oxide layer of 75% Pb and 25% Th", "family": "dipole layers between amorphous silica and largely crystalline hafnia", "design": {"dopant": "Pb", "codopant": "Th", "share": 25}, "added_cations_1e14_per_cm2": {"Pb": 5.44, "Th": 1.81}, "method": "Learned potentials made this structure. NEP89 quenched the two films, and PET-MAD relaxed them, and then, with every mass set to 25 u, melted the middle of the stack at 5000 K, held it at 3200 K for 4.5 ps, cooled it to 1400 K in 9 ps and then to 100 K, and relaxed it. r²SCAN at 500 eV (PAW, Γ point, dipole correction) then relaxed it for up to 12 steps, towards 0.12 eV/Å. Atoms tagged 0 stayed where the potentials put them, and those tagged 2 moved as one body. The undoped stacks' and crystalline oxides' values were calculated beforehand in the DFT code, with the same PAW files. A threshold shift is the vacuum step of a blank, which is the same stack with a layer of HfO₂, less this stack's.", "check_against_measurements": "This method missed its check: for six elements, differences between mean shifts were 0.32 V off, where 0.25 was allowed and predicting no change gives 0.44. That supports a large change's direction, and not its size. The other quantities are unchecked. No measured shift was compared for Pb. No measured shift was compared for Th.", "limits": "There is no silicon channel, gate metal or fixed charge, and the layer was put at the interface by hand. The potentials have no explicit long-range electrostatics. PET-MAD's energies favour large dipoles more than r²SCAN's do, so it probably exaggerates differences between layers. The slab's free faces can set its gap. The melt's height is fixed by an assumed volume for each oxide, which the added thickness mostly repeats.", "note": "This is one small glass. Its step scatters from glass to glass by 0.6 to 1.2 V, depending on the layer, so only the mean of many is a prediction. A state's shares are as the DFT code divides it among the atoms, and another division would give other shares.", "zero_of_the_shifts": "The blank only adds HfO₂ to HfO₂, which should shift nothing, yet its vacuum step lies 0.26 ± 0.05 V from that of the stack with no layer, for an unknown cause. So the zero of these shifts is unsure by about that much, and those from the blank were mostly more negative than the measured ones.", "threshold_shift_of_all_cells_V": {"mean": -0.705, "standard_error": 0.078, "cells": 128, "mean_from_the_stack_with_no_layer": -0.44}, "r2SCAN": {"vacuum_step_hafnia_less_silica_eV": -1.305, "slab_gap_eV": 3.607, "highest_filled_state_shares": {"O": 0.85, "Si": 0.02, "Hf": 0.02, "Pb": 0.11, "Th": 0.0}, "lowest_empty_state_shares": {"O": 0.39, "Si": 0.01, "Hf": 0.02, "Pb": 0.57, "Th": 0.01}, "threshold_shift_V": -0.486, "largest_force_left_eV_per_angstrom": 0.127, "dopants": {"Pb": {"effective_coordination_number": 3.33, "oxygen_bond_angstrom": 2.324, "share_of_its_oxygens_on_Si": 0.58, "share_of_its_oxygens_on_Hf": 0.53}, "Th": {"effective_coordination_number": 5.56, "oxygen_bond_angstrom": 2.316, "share_of_its_oxygens_on_Si": 0.17, "share_of_its_oxygens_on_Hf": 0.83}}, "Si_O_Si_bridges": 43, "oxygens_on_one_Si": 11, "O_O_bonds": 0}, "structure_from_the_learned_potentials": {"cell_angstrom": [10.5, 10.5, 30.0], "elements": "O O Si O Si O Si O O O O Si O Si O O Si O O O O O O Si O O O O Si O O O Si Si Si O O Si O O Si O Si O O Si Si O O Si O Si Si O Si Si O O O O O O O O O O O Si O O Si Si Hf O O Hf O Hf Hf O O O O O O Hf O Hf O O O O O Hf Hf O Hf Hf O O Hf Hf O O Hf Hf Hf O O Hf O Hf O O O O O O Hf Hf O O O Hf O Hf O O O O O O O O O O O O Hf O O O Hf Hf O O Pb Pb O O Pb Pb Pb Pb O Th O O O O O Th", "tags": "111000110001001010101111110011110111101001001100010100001011100110110101222222112212222211212222122111211211212111222212121211211121111121121121111111111111111111", "positions_angstrom": [[7.758, 7.62, 15.691], [3.882, 5.116, 10.198], [1.435, 8.024, 11.414], [10.055, 2.446, 9.177], [4.059, 4.326, 6.227], [10.076, 6.903, 8.019], [4.436, 9.04, 10.709], [5.612, 6.25, 15.0], [9.13, 8.247, 6.14], [6.52, 6.773, 7.982], [8.006, 0.011, 6.072], [3.908, 2.585, 13.266], [5.602, 4.932, 6.161], [1.937, 6.441, 5.919], [1.137, 7.398, 9.966], [5.473, 0.71, 6.81], [6.578, 7.45, 11.579], [7.048, 4.171, 8.214], [7.288, 7.426, 13.102], [9.766, 10.467, 7.925], [9.345, 0.414, 10.417], [5.106, 8.139, 9.546], [4.109, 0.091, 10.288], [3.01, 1.158, 9.7], [5.413, 6.199, 11.94], [5.435, 8.624, 14.998], [3.003, 5.303, 5.381], [2.064, 6.485, 7.545], [0.259, 0.327, 11.219], [0.648, 1.395, 16.495], [1.337, 4.395, 9.236], [7.145, 6.22, 10.276], [3.913, 1.186, 6.654], [6.618, 7.504, 14.595], [7.454, 4.698, 9.764], [4.531, 3.886, 12.503], [3.01, 8.477, 11.344], [9.46, 9.825, 6.435], [9.068, 4.599, 9.982], [7.665, 1.368, 8.267], [1.809, 9.397, 6.177], [7.451, 8.436, 10.497], [6.841, 5.403, 7.159], [6.835, 9.361, 8.186], [0.506, 9.307, 11.723], [10.484, 3.788, 9.942], [6.793, 7.977, 9.041], [0.389, 10.054, 5.652], [3.007, 0.001, 5.944], [5.069, 4.748, 11.258], [3.948, 2.685, 5.935], [2.976, 4.175, 9.212], [1.074, 7.456, 8.38], [0.328, 6.162, 5.614], [9.141, 1.09, 8.942], [9.542, 6.713, 6.492], [0.671, 3.622, 14.075], [3.537, 4.511, 7.708], [3.262, 2.744, 9.986], [6.366, 3.909, 10.703], [1.316, 6.954, 12.615], [3.166, 1.264, 8.099], [1.465, 8.93, 7.74], [0.413, 3.634, 11.491], [4.856, 1.317, 13.367], [2.218, 7.992, 5.415], [0.162, 1.279, 12.544], [9.669, 1.514, 17.174], [8.254, 5.712, 6.379], [1.541, 0.723, 10.261], [6.946, 0.243, 7.316], [0.902, 2.736, 12.763], [9.942, 8.901, 24.181], [2.938, 2.403, 22.612], [8.187, 4.807, 24.608], [8.19, 0.993, 23.093], [9.936, 2.406, 22.61], [4.689, 0.993, 23.096], [4.77, 0.575, 18.577], [8.678, 0.179, 17.08], [2.938, 7.651, 22.596], [1.19, 10.045, 24.613], [3.876, 2.884, 18.614], [8.193, 10.05, 24.614], [9.94, 5.124, 22.793], [6.44, 8.902, 24.185], [6.438, 10.378, 22.804], [1.192, 6.239, 23.076], [4.741, 1.586, 20.744], [9.844, 9.536, 14.984], [4.686, 10.049, 24.619], [10.369, 6.666, 18.595], [9.945, 7.652, 22.593], [2.94, 3.657, 24.194], [6.439, 3.66, 24.189], [8.188, 2.364, 24.565], [2.788, 2.567, 20.354], [9.938, 3.658, 24.192], [9.941, 10.378, 22.798], [9.735, 9.474, 20.092], [4.59, 7.547, 16.786], [1.352, 6.621, 17.182], [4.691, 2.362, 24.569], [1.446, 4.702, 16.952], [6.635, 2.562, 20.443], [1.19, 0.992, 23.092], [10.043, 2.432, 20.512], [0.991, 6.155, 21.043], [1.19, 7.603, 24.552], [10.063, 7.493, 20.388], [1.19, 4.801, 24.61], [4.493, 4.898, 18.797], [6.136, 4.298, 19.665], [4.489, 1.19, 16.659], [6.44, 5.125, 22.788], [8.193, 7.609, 24.547], [6.435, 2.404, 22.609], [2.942, 5.122, 22.796], [2.759, 6.8, 20.465], [8.19, 6.242, 23.074], [4.242, 4.688, 16.819], [4.691, 4.806, 24.61], [8.96, 2.917, 16.98], [2.94, 8.9, 24.184], [1.19, 1.091, 20.984], [9.304, 8.546, 16.551], [1.186, 2.358, 24.566], [4.702, 6.603, 20.902], [6.254, 9.816, 19.827], [9.968, 1.198, 18.827], [6.442, 7.655, 22.595], [1.043, 3.284, 19.624], [8.21, 1.168, 20.925], [0.734, 9.112, 17.478], [8.533, 3.606, 20.072], [1.666, 8.492, 20.142], [4.693, 7.608, 24.547], [6.665, 1.522, 18.709], [8.089, 10.415, 19.126], [2.94, 10.376, 22.8], [2.744, 0.721, 18.97], [3.14, 6.698, 18.471], [4.69, 6.241, 23.075], [1.066, 10.132, 19.25], [10.436, 6.916, 15.809], [8.077, 8.489, 18.402], [1.361, 9.993, 15.247], [3.65, 7.087, 13.455], [2.81, 7.425, 15.913], [4.658, 9.177, 17.829], [8.542, 4.781, 18.184], [5.968, 0.457, 15.063], [5.784, 4.071, 15.454], [10.171, 5.745, 13.801], [5.754, 6.508, 18.104], [6.48, 7.632, 19.964], [3.159, 4.634, 20.276], [2.458, 2.259, 12.648], [5.42, 8.698, 11.976], [3.711, 3.244, 14.749], [8.315, 6.619, 20.85], [2.561, 2.888, 16.665]]}, "structure_after_r2SCAN": {"cell_angstrom": [10.5, 10.5, 30.0], "elements": "O O Si O Si O Si O O O O Si O Si O O Si O O O O O O Si O O O O Si O O O Si Si Si O O Si O O Si O Si O O Si Si O O Si O Si Si O Si Si O O O O O O O O O O O Si O O Si Si Hf O O Hf O Hf Hf O O O O O O Hf O Hf O O O O O Hf Hf O Hf Hf O O Hf Hf O O Hf Hf Hf O O Hf O Hf O O O O O O Hf Hf O O O Hf O Hf O O O O O O O O O O O O Hf O O O Hf Hf O O Pb Pb O O Pb Pb Pb Pb O Th O O O O O Th", "tags": "111000110001001010101111110011110111101001001100010100001011100110110101222222112212222211212222122111211211212111222212121211211121111121121121111111111111111111", "positions_angstrom": [[8.445, 7.897, 15.354], [3.973, 5.055, 10.216], [1.523, 7.997, 11.412], [10.055, 2.446, 9.177], [4.059, 4.326, 6.227], [10.076, 6.903, 8.019], [4.506, 9.029, 10.706], [6.376, 6.22, 15.195], [9.13, 8.247, 6.14], [6.52, 6.773, 7.982], [8.006, 0.011, 6.072], [3.981, 2.419, 13.303], [5.602, 4.932, 6.161], [1.937, 6.441, 5.919], [1.216, 7.368, 9.959], [5.473, 0.71, 6.81], [6.69, 7.298, 11.538], [7.048, 4.171, 8.214], [7.532, 7.312, 12.962], [9.766, 10.467, 7.925], [9.368, 0.386, 10.398], [5.13, 8.13, 9.523], [4.185, 0.085, 10.275], [3.048, 1.13, 9.704], [5.519, 6.041, 12.036], [5.905, 8.566, 14.93], [3.003, 5.303, 5.381], [2.064, 6.485, 7.545], [0.288, 0.277, 11.205], [1.512, 1.245, 16.451], [1.383, 4.379, 9.218], [7.145, 6.114, 10.312], [3.913, 1.186, 6.654], [7.129, 7.524, 14.527], [7.497, 4.623, 9.77], [4.61, 3.68, 12.472], [3.083, 8.51, 11.346], [9.46, 9.825, 6.435], [9.114, 4.581, 9.982], [7.665, 1.368, 8.267], [1.809, 9.397, 6.177], [7.526, 8.328, 10.453], [6.841, 5.403, 7.159], [6.835, 9.361, 8.186], [0.536, 9.246, 11.67], [10.539, 3.77, 9.94], [6.793, 7.977, 9.041], [0.389, 10.054, 5.652], [3.007, 0.001, 5.944], [5.135, 4.617, 11.285], [3.948, 2.685, 5.935], [3.019, 4.152, 9.227], [1.074, 7.456, 8.38], [0.328, 6.162, 5.614], [9.141, 1.09, 8.942], [9.542, 6.713, 6.492], [0.516, 3.6, 14.024], [3.537, 4.511, 7.708], [3.289, 2.716, 10.0], [6.441, 3.792, 10.709], [1.53, 6.908, 12.598], [3.166, 1.264, 8.099], [1.465, 8.93, 7.74], [0.526, 3.581, 11.456], [4.81, 1.056, 13.313], [2.218, 7.992, 5.415], [0.16, 1.248, 12.502], [10.538, 1.352, 17.133], [8.254, 5.712, 6.379], [1.586, 0.686, 10.264], [6.946, 0.243, 7.316], [0.898, 2.689, 12.78], [10.95, 8.691, 24.138], [3.947, 2.194, 22.569], [9.196, 4.598, 24.564], [9.199, 0.784, 23.049], [10.945, 2.196, 22.566], [5.698, 0.784, 23.052], [5.729, 0.375, 18.494], [9.552, 0.03, 16.98], [3.947, 7.442, 22.552], [2.198, 9.836, 24.57], [4.979, 2.602, 18.676], [9.202, 9.84, 24.57], [10.949, 4.914, 22.75], [7.449, 8.692, 24.142], [7.447, 10.168, 22.76], [2.2, 6.029, 23.032], [5.734, 1.325, 20.764], [10.943, 9.323, 14.864], [5.695, 9.839, 24.575], [11.3, 6.314, 18.678], [10.954, 7.442, 22.55], [3.949, 3.447, 24.15], [7.448, 3.45, 24.145], [9.196, 2.154, 24.521], [3.818, 2.311, 20.362], [10.947, 3.448, 24.148], [10.95, 10.168, 22.754], [10.675, 9.244, 20.053], [5.306, 7.317, 16.822], [2.082, 6.359, 17.127], [5.7, 2.152, 24.526], [2.242, 4.485, 16.834], [7.638, 2.336, 20.406], [2.198, 0.783, 23.048], [11.042, 2.222, 20.43], [1.994, 5.935, 21.016], [2.198, 7.393, 24.508], [11.047, 7.275, 20.385], [2.199, 4.592, 24.566], [5.496, 4.65, 18.793], [7.154, 4.1, 19.661], [5.376, 1.003, 16.599], [7.448, 4.915, 22.744], [9.201, 7.4, 24.503], [7.444, 2.194, 22.565], [3.95, 4.912, 22.752], [3.729, 6.58, 20.395], [9.199, 6.032, 23.03], [5.114, 4.389, 16.833], [5.7, 4.596, 24.566], [9.836, 2.758, 17.025], [3.948, 8.69, 24.14], [2.177, 0.874, 20.946], [10.074, 8.471, 16.356], [2.194, 2.149, 24.522], [5.673, 6.354, 20.825], [7.251, 9.577, 19.806], [10.88, 0.968, 18.768], [7.45, 7.445, 22.551], [2.094, 2.916, 19.41], [9.226, 0.971, 20.872], [1.557, 8.926, 17.47], [9.546, 3.405, 20.035], [2.637, 8.28, 20.087], [5.702, 7.399, 24.503], [7.63, 1.299, 18.687], [9.042, 10.185, 19.064], [3.948, 10.167, 22.756], [3.683, 0.512, 18.888], [3.993, 6.433, 18.392], [5.699, 6.031, 23.031], [1.997, 9.909, 19.218], [11.01, 6.672, 15.908], [9.021, 8.282, 18.296], [2.403, 9.818, 15.4], [3.886, 7.184, 13.434], [3.503, 7.26, 15.928], [5.523, 8.96, 17.843], [9.42, 4.627, 18.145], [6.419, 0.342, 14.684], [6.262, 3.957, 15.077], [10.376, 5.755, 13.812], [6.608, 6.312, 18.08], [7.465, 7.393, 19.883], [4.113, 4.375, 20.227], [2.462, 2.223, 12.814], [5.514, 8.567, 11.94], [4.051, 3.06, 14.802], [9.294, 6.411, 20.824], [3.375, 2.645, 16.921]]}, "run_times": ["melt and quench of 2 cells with the learned potential PET-MAD, 64 runs (162 atoms): 2,107 to 6,017 s each on 4 vCPUs (AMD EPYC, Intel Xeon).", "r²SCAN relaxation, 128 runs (162 atoms): 150 to 1,161 s each on 16 vCPUs (AMD EPYC, Intel Xeon).", "HSE06 single point, 4 runs (162 atoms): 513 to 1,019 s each on 16 vCPUs (AMD EPYC, Intel Xeon)."]}